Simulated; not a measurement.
{"formula": "Ca3SbO6", "space_group": "R-3", "property": "electric field gradients and quadrupole couplings", "method": {"name": "r²SCAN", "program": "dft", "known_error": "In our tests on 74 crystals, none a known magnet or with a U, 83 quadrupole couplings lay typically 10% from the measured ones, but small ones can be far off, and in four salts with nearly degenerate d orbitals Fe's Mössbauer splittings were mostly 1.6 to 3 times too large."}, "notes": ["The gradients are for atoms at rest. Vzz is the tensor's principal value of largest size. A coupling is the size of eQVzz/h, for the isotope's tabulated quadrupole moment Q (Stone, IAEA, INDC(NDS)-0833, 2021). A site's number counts its element's sites in the structure's order.", "Spin–orbit coupling is left out, which can move the gradients at and beside Sb. In our tests it moved some heavy elements' by next to nothing, and Bi's in Bi₂Se₃ by over half.", "The gradients are those of the magnetic state, whose order, uneven filling of the orbitals or slight distortion can give a site a gradient or an asymmetry that the structure's symmetry forbids. Where it makes a site's atoms differ, the largest is given. An NQR line leaves out the hyperfine field of that order, which would split it.", "The remaining notes are on the crystal's structure and ground state.", "Without a U, r²SCAN can turn an insulating oxide or halide with moments into a metal.", "r²SCAN can give a metal moments that are too large, or that the real one lacks, and can choose the wrong order."], "caution": "Some of these results are doubtful; see the notes after them.", "structure": {"cell": {"a": 9.488, "c": 11.078}, "sites": [["Ca", "18f", 0.0381, 0.2682, 0.2073], ["Sb", "3a", 0, 0, 0], ["Sb", "3b", 0, 0, 0.5], ["O", "18f", 0.026, 0.1783, 0.8918], ["O", "18f", 0.0288, 0.1906, 0.4045]], "relaxed_in": "r²SCAN", "starting_structure": "a calculated one from the Alexandria database"}, "values": {"sites": {"Ca": {"Vzz_1e21_V_per_m2": -1.64, "asymmetry": 0.54, "isotope": "43Ca", "quadrupole_coupling_size_MHz": 1.62, "highest_NQR_line_MHz": 0.336}, "Sb1": {"Vzz_1e21_V_per_m2": -2.22, "asymmetry": 0.0, "Vzz_axis": "along c", "isotope": "121Sb", "quadrupole_coupling_size_MHz": 29.1, "highest_NQR_line_MHz": 8.73}, "Sb2": {"Vzz_1e21_V_per_m2": 4.67, "asymmetry": 0.0, "Vzz_axis": "along c", "isotope": "121Sb", "quadrupole_coupling_size_MHz": 61.3, "highest_NQR_line_MHz": 18.4}, "O1": {"Vzz_1e21_V_per_m2": 5.29, "asymmetry": 0.56, "isotope": "17O", "quadrupole_coupling_size_MHz": 3.28, "highest_NQR_line_MHz": 0.932}, "O2": {"Vzz_1e21_V_per_m2": 5.04, "asymmetry": 0.47, "isotope": "17O", "quadrupole_coupling_size_MHz": 3.12, "highest_NQR_line_MHz": 0.9}}}, "ground_state": {"method": "r²SCAN", "program": "dft", "energy_above_hull_meV_per_atom": 56, "magnetic_order": "ferromagnetic"}, "notes_on_the_results": {"notes": ["By Löwdin's projections, Sb1's p orbital along the axis of Vzz holds 0.60 electrons, and the two across it 0.60 each on average; Sb2's p orbital along the axis of Vzz holds 0.58 electrons, and the two across it 0.59 each on average. These counts move charge from anions to cations, so they compare only between sites with like neighbours, and to about 0.03 electron. In our tests an imbalance of under 0.2 electron followed the gradient poorly.", "At Ca, O1 and O2, a coarser mesh of k-points may change the gradient by up to a quarter, or by 0.04 × 10²¹ V/m² where it is small."]}, "run_times": {"this_property": ["r²SCAN single point with electric field gradients, 2 runs (20 atoms, spin-polarised): 35 s (324 k-points) and 58 s (686 k-points) on 16 vCPUs (AMD EPYC).", "r²SCAN single point (20 atoms, 432 k-points, spin-polarised): 61 s on 16 vCPUs (AMD EPYC).", "Together these used 41 vCPU-minutes."]}}